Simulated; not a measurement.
{"formula": "Rb3Ce2InSe6", "space_group": "C2/m", "property": "orbital make-up of the electronic states", "method": {"name": "r²SCAN+rVV10, with Löwdin's projections of the states", "program": "our DFT code", "known_error": "In our tests on 61 crystals, our DFT code and VASP agreed within 0.05 eV on a centre and 1 point on a share nine times in ten, but another choice of orbitals often changes a share by 10 to 60% of itself, and typically moves a centre by 0.1 eV, or by 0.3 for an early metal's d and 0.7 for a metal's p."}, "notes": ["Our DFT code projects the states on free atoms' orbitals, made orthogonal by Löwdin's method, and our own script averages over energy, so counts and shares are approximate.", "A shell's centre is the mean energy of the middle 80% of its filled states, over all its element's atoms, and its marks are the means around their 10% and 90% points. Its count includes its share of the bonds, so a formally empty shell has one too.", "Energies are from the valence-band top, and states are counted down to −12 eV, or −17 for Rb 4p, Ce 5d, In 5s, In 5p and Se 4p. A shell may have gaps between its marks, so its centre is a mean and needn't be a level. Weight in a distant band can pull a mark far out, and the centre too.", "The shares of the highest filled and the lowest empty state are means over any states that are degenerate with them. Those within 0.3 eV can differ, since a flatter band nearby can outweigh that state.", "The rest of the states lies in shells that aren't named, such as most elements' outer s, or in no orbital, as between the atoms. Most metals' empty p shells aren't projected on, so their neighbours' counts and shares take in part of that weight.", "The d shell of Ce is wide enough to take in part of the neighbours' states, so its weight in the filled states can be too high.", "These states are calculated without spin–orbit coupling, which would split Ce 4f, In 5p, Rb 4p and Se 4p.", "The remaining notes are on the crystal's structure and ground state.", "r²SCAN leaves the 4f electron of trivalent Ce at the Fermi level, which can make an insulator a metal. A partly filled 4f shell has several states in r²SCAN, and a calculation can end in one that is up to 0.1 eV per atom above the lowest.", "Beside the open 4f shell of trivalent Ce, Eu or Yb, the gap in r²SCAN+rVV10 usually opens at the 4f levels, and was 4 to 8 times too narrow in our tests on five oxides.", "r²SCAN+rVV10 can choose the wrong magnetic order, or give one to a crystal that really has none."], "caution": "The crystal's structure or ground state is in some doubt; see the notes after the results.", "structure": {"cell": {"a": 7.425, "b": 12.867, "c": 8.299, "beta": 107.43}, "sites": [["Rb", "2a", 0, 0, 0], ["Rb", "4g", 0, 0.3299, 0], ["Ce", "4h", 0, 0.1663, 0.5], ["In", "2d", 0, 0.5, 0.5], ["Se", "4i", 0.2499, 0, 0.7009], ["Se", "8j", 0.2251, 0.3413, 0.6993]], "relaxed_in": "r²SCAN+rVV10", "starting_structure": "a calculated one from the Alexandria database"}, "values": {"filled_shells": {"Rb 4p": {"electrons_per_atom": 6.0, "centre_eV": -11.81, "lower_mark_eV": -12.3, "upper_mark_eV": -11.6}, "Ce 5d": {"electrons_per_atom": 1.7, "centre_eV": null, "lower_mark_eV": null, "upper_mark_eV": -2.2}, "Ce 4f": {"electrons_per_atom": 1.2, "centre_eV": -0.26, "lower_mark_eV": -2.0, "upper_mark_eV": 0.0}, "In 5s": {"electrons_per_atom": 1.0, "centre_eV": -6.37, "lower_mark_eV": -11.5, "upper_mark_eV": -5.9}, "In 5p": {"electrons_per_atom": 1.5, "centre_eV": null, "lower_mark_eV": null, "upper_mark_eV": -3.1}, "Se 4p": {"electrons_per_atom": 4.8, "centre_eV": -2.66, "lower_mark_eV": -4.1, "upper_mark_eV": -1.8}}, "shares_within_0.3_eV_of_the_valence_band_top_percent": {"Ce 4f": 99}, "shares_within_0.3_eV_of_the_conduction_band_bottom_percent": {"In 5s": 34, "Ce 5d": 27, "Se 4p": 22, "Ce 4f": 8, "the rest": 9}, "shares_of_the_highest_filled_state_percent": {"Ce 4f": 100}, "shares_of_the_lowest_empty_state_percent": {"Ce 5d": 42, "In 5s": 32, "Se 4p": 19, "the rest": 7}, "other_spins_edge_below_the_valence_band_top_eV": 1.55, "other_spins_edge_above_the_conduction_band_bottom_eV": 0.05, "top_and_bottom_have_opposite_spins": false}, "ground_state": {"method": "r²SCAN+rVV10", "program": "our DFT code", "energy_above_hull_meV_per_atom": 61, "magnetic_order": "ferromagnetic", "kind_of_order_is_decided_in_this_method": false}, "notes_on_the_results": {"notes": ["Part of Ce 5d lies far down, among the s bands, which pull its lower mark down to −12.2 eV, and can pull its centre too, which comes out at −3.87 eV, so neither is given as a value.", "Part of In 5p lies far down, among the s bands, which pull its lower mark down to −13.0 eV, and can pull its centre too, which comes out at −6.02 eV, so neither is given as a value.", "The highest energy at which Rb 4p holds most of the states is −11.41 eV, and the next band begins 5.30 eV above that.", "The remaining notes are on the crystal's structure and ground state.", "The magnetic order is undecided, since the lowest states are too close to rank with confidence."]}, "run_times": {"this_property": ["Our DFT code, r²SCAN+rVV10 single point with density of states (12 atoms, 100 k-points, 567-point k-mesh for the density of states, spin-polarised): 3.7 min on 16 vCPUs (Intel Xeon)."]}}